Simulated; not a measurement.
{"title": "Electromigration barriers: the Ru vacancy on Ru2Al3(110)", "crystal": {"formula": "Ru2Al3", "structure": "Os2Al3 type", "space group": "I4/mmm (139)", "r²SCAN conventional cell's edges in Å, and its angles": [3.077, 3.077, 14.286, 90.0, 90.0, 90.0]}, "face": "An ideal cut, bare and relaxed, with no search for a reconstruction or segregation. It has Al and Ru outermost.", "method": "Plane-wave PAW DFT, in a periodic slab of 125 atoms, 8.8 Å thick, with its lowest layers held, about 15 Å of vacuum and a dipole correction, at the perfect crystal's lattice at 0 K, with no spin–orbit coupling or zero-point energy. The learned potential PET-MAD proposed the starting structures, and gives none of the values. Structures and vibrations are r²SCAN's, without spin, with 0.25 eV of Gaussian smearing and k-points about 0.24 Å⁻¹ apart. Energies are single points on an interpolated mesh that is twice as fine, extrapolated from 0.15 eV of smearing to none, each with a search for lower electronic and magnetic states at 0.24 Å⁻¹. PBEsol and RPBE take those structures, scaled to their own volumes of the crystal. The smooth cutoff's middle is 450 eV in r²SCAN and 360 eV in the others.", "lab_check": "This method missed its lab check. The main method differed from 11 measured barriers of a metal's own adatom, on faces of Al, Cu, Ir, Rh and W, by 22% on average (9 too high), and gave no value for 1 more. Our limit for passing is 20%. Vacancies, formation energies and compounds' faces are unchecked.", "our_tests": "In r²SCAN, on pure metals, larger slabs moved 47 defects' easiest barriers on average by 5% of their mean size (0.29 eV at most, and 8 by over 10%), their formation energies by 10% (0.22 eV, and 22), and 39 activation energies by 4% (0.28 eV, and 7). Denser k-points moved barriers and activation energies by under 1% on average, and δD's prefactor by up to twofold. Compounds' faces weren't tested so. A search can miss a lower form or route. ", "about": "As this defect travels it carries 1 Ru atom the other way. A migration barrier is the highest saddle of the lowest route found on which the defect advances without end, over the lowest form that has the same atoms, which needn't lie on that route. How much it carries depends on its number too, so the activation energy adds its formation energy, with atoms taken from or given to the bulk. That is an effective energy at 300 °C, with the chemical potentials that the bulk's single defects set at the exact composition. δD is its number per area in equilibrium, with its vibrations' entropy, times its diffusion coefficient and an atom's volume, on a terrace with no steps or thermal expansion. Neither δD nor the activation energy is given where it forms for under 0.15 eV in this slab, since a face with so cheap a defect wouldn't stay as it was cut. Rates are from classical harmonic transition-state theory, with the forms in equilibrium with each other, and are poor for barriers under about 0.15 eV. All methods use r²SCAN's vibrations of all the free atoms, in which any mode under 0.8 THz counts as that, but for a saddle's unstable one. Diffusion is that of a walk on the listed hops. A hop with no prefactor of its own takes that of r²SCAN's limiting one, and a form with no vibrations of its own takes the entropy of r²SCAN's lowest. The walk's count of parallel paths can be threefold off. The temperatures stand for a working chip, an accelerated test and the hottest step in making its wiring, at zero pressure. The current's force isn't calculated here. Lengths are in Å, volumes in Å³, charges in e and moments in μB. Bader charges are rough, and are left out where the program found their basins unstable.", "search": {"about": "The potential tried hops of near atoms of either element into an empty site, and of two in a chain where one alone fell back. The defect had to stay within about 5 Å across, with at most three further misplaced atoms or empty sites, and no deeper than 1.6 Å. That width left out its displaced neighbours. It sought no saddle over 7 eV. r²SCAN screened the likely hops by single points, and refined the lowest routes by climbing-image elastic bands.", "on the potential": {"forms": 11, "elastic bands": 73}, "in r²SCAN": {"single points": 12, "relaxations": 4, "elastic bands": 7}}, "supercell": [[10.8791, -7.143, 0.0], [10.8791, 7.143, 0.0], [0.0, 0.0, 24.0]], "top layers of the clean face, in r²SCAN": {"Al": {"mean Bader charge": 1.5}, "Ru": {"mean Bader charge": -2.45}}, "forms, with energies over each method's lowest": [{"form": 1, "energy, eV": {"r²SCAN": 0.0, "PBEsol": 0.0, "RPBE": 0.0}, "in r²SCAN": {"parts": [{"part": "Ru vacancy", "site's depth under the top": 0.1, "neighbours": {"Al": "1 at 2.43, 2 at 2.61, 1 at 2.65, 2 at 2.73, 1 at 3.05", "Ru": "2 at 3.01, 1 at 3.03"}, "neighbours in the perfect cell": {"Al": "1 at 2.48, 2 at 2.55, 1 at 2.61, 2 at 2.64, 1 at 2.83", "Ru": "1 at 2.99, 2 at 3.05"}, "neighbours' mean Bader charges": {"Al": 1.48, "Ru": -2.94}}], "structure": {"elements, in order": "Al30Ru20Al45Ru29", "positions": [[0.0, 0.0, 6.5], [13.0549, -2.7698, 6.5], [4.3516, 2.7698, 6.5], [2.1758, 0.0, 8.6758], [15.2308, -2.7698, 8.6758], [13.0549, -4.3732, 8.6758], [4.3516, 0.0, 6.5], [17.4066, -2.7698, 6.5], [8.7033, 2.7698, 6.5], [6.5275, 0.0, 8.6758], [8.7033, 4.3732, 8.6758], [6.5275, 2.7698, 8.6758], [8.7033, 0.0, 6.5], [10.8791, 4.3732, 6.5], [13.0549, 2.7698, 6.5], [10.8791, 0.0, 8.6758], [13.0549, 4.3732, 8.6758], [10.8791, 2.7698, 8.6758], [13.0549, 0.0, 6.5], [4.3516, -2.7698, 6.5], [17.4066, 2.7698, 6.5], [15.2308, 0.0, 8.6758], [6.5275, -2.7698, 8.6758], [15.2308, 2.7698, 8.6758], [17.4066, 0.0, 6.5], [8.7033, -2.7698, 6.5], [10.8791, -4.3732, 6.5], [19.5824, 0.0, 8.6758], [10.8791, -2.7698, 8.6758], [8.7033, -4.3732, 8.6758], [13.0549, -5.6313, 6.5], [15.2308, -1.5117, 6.5], [4.3516, 1.5117, 8.6758], [13.0549, -1.5117, 8.6758], [6.5275, 1.5117, 6.5], [8.7033, 5.6313, 6.5], [8.7033, 1.5117, 8.6758], [17.4066, -1.5117, 8.6758], [10.8791, 1.5117, 6.5], [13.0549, 5.6313, 6.5], [13.0549, 1.5117, 8.6758], [10.8791, 5.6313, 8.6758], [15.2308, 1.5117, 6.5], [6.5275, -1.5117, 6.5], [17.4066, 1.5117, 8.6758], [4.3516, -1.5117, 8.6758], [8.7033, -5.6313, 6.5], [10.8791, -1.5117, 6.5], [10.8791, -5.6313, 8.6758], [8.7033, -1.5117, 8.6758], [0.0063, -0.0022, 10.8498], [13.0547, -2.7775, 10.8529], [4.3465, 2.77, 10.8511], [2.1754, -0.0334, 12.9815], [15.2098, -2.753, 13.0241], [13.0544, -4.3758, 13.0874], [-0.0735, -0.055, 15.0678], [13.0544, -2.6076, 15.2894], [4.3859, 2.8745, 15.211], [4.3449, -0.0021, 10.8498], [17.4002, -2.7725, 10.8408], [8.6982, 2.7753, 10.8375], [6.5448, -0.0033, 13.017], [8.6959, 4.3615, 13.0259], [6.5129, 2.7907, 13.0341], [4.4237, -0.0551, 15.0678], [17.4228, -2.8054, 15.2766], [8.6813, 2.8183, 15.2617], [8.7055, 0.0004, 10.8574], [10.8751, 4.3678, 10.8358], [13.0547, 2.7753, 10.8239], [10.8725, 0.018, 13.0143], [13.0545, 4.3563, 12.9914], [10.8715, 2.7903, 13.022], [8.6957, 0.0208, 15.0942], [10.8448, 4.3144, 15.2647], [13.0544, 2.8523, 15.2383], [13.0547, 0.0078, 10.8442], [4.3552, -2.7752, 10.8357], [17.4112, 2.7753, 10.8375], [15.2364, 0.0179, 13.0143], [6.5339, -2.7815, 13.0259], [15.2375, 2.7903, 13.022], [13.0544, 0.0687, 15.094], [4.3846, -2.8286, 15.2647], [17.4273, 2.8184, 15.2617], [17.4038, 0.0003, 10.8575], [8.7092, -2.7725, 10.8408], [10.8837, -4.3731, 10.8511], [19.564, -0.0034, 13.0171], [10.8991, -2.753, 13.024], [8.7169, -4.3523, 13.034], [17.4132, 0.0208, 15.0943], [8.6858, -2.8055, 15.2765], [10.8438, -4.2685, 15.2109], [13.0547, -5.6228, 10.8668], [15.2256, -1.5128, 10.8462], [4.3248, 1.5268, 13.0526], [13.0545, -1.4953, 13.0073], [15.2462, -1.4763, 15.1662], [6.5187, 1.5152, 10.8484], [8.699, 5.6306, 10.8426], [8.6946, 1.5474, 13.0033], [17.3987, -1.5371, 13.0063], [6.4952, 1.4964, 15.1492], [8.6837, 5.6479, 15.1479], [10.8761, 1.5191, 10.8427], [13.0547, 5.6273, 10.8302], [13.0545, 1.5587, 12.9948], [10.8741, 5.6095, 12.9982], [10.8742, 1.5152, 15.1449], [13.0543, 5.6059, 15.1106], [15.2333, 1.5192, 10.8427], [6.5313, -1.5124, 10.8426], [17.4143, 1.5473, 13.0033], [4.3557, -1.5336, 12.9982], [15.2346, 1.5152, 15.1449], [6.5459, -1.4949, 15.1478], [8.7115, -5.6279, 10.8484], [10.8837, -1.5128, 10.8461], [10.905, -5.6163, 13.0526], [8.7103, -1.537, 13.0064], [8.7343, -5.6462, 15.1492], [10.8626, -1.4763, 15.1662]]}}}, {"form": 2, "energy, eV": {"r²SCAN": 0.94, "PBEsol": 0.9, "RPBE": 0.84}, "in r²SCAN": {"parts": [{"part": "Al vacancy", "site's depth under the top": 0.0}, {"part": "Al on Ru's site", "site's depth under the top": 0.1}], "the parts' distances from each other, from an antisite's lattice site": [2.55]}}, {"form": 3, "energy, eV": {"r²SCAN": 0.97, "PBEsol": 0.85, "RPBE": 0.83}, "in r²SCAN": {"parts": [{"part": "Ru vacancy", "site's depth under the top": 0.1}, {"part": "Al on Ru's site", "site's depth under the top": 0.1}, {"part": "Ru on Al's site", "site's depth under the top": 0.0}], "the parts' distances from each other, from an antisite's lattice site": [4.35, 2.55, 2.55]}}, {"form": 4, "energy, eV": {"r²SCAN": 2.25, "PBEsol": 2.01, "RPBE": 1.93}, "in r²SCAN": {"parts": [{"part": "Ru vacancy", "site's depth under the top": 0.1}, {"part": "Ru vacancy", "site's depth under the top": 0.1}, {"part": "Ru on Al's site", "site's depth under the top": 0.0}, {"part": "Al adatom", "height over the top": 1.67, "straight beneath": "no atom", "neighbours": {"Ru": "1 at 2.39, 1 at 2.41", "Al": "1 at 2.74"}}], "the parts' distances from each other, from an antisite's lattice site": [4.69, 2.55, 4.0, 2.83, 3.87, 2.13]}}], "hops, with energies likewise": [{"hop": 1, "from form": 2, "to form": 1, "moves": ["Al goes 2.56 Å, from Ru's site to Al's site"], "saddle, eV": {"r²SCAN": 1.34, "PBEsol": 1.21, "RPBE": 1.15}}, {"hop": 2, "from form": 1, "to form": 1, "moves": ["Ru goes 3.07 Å, from Ru's site to Ru's site"], "saddle, eV": {"r²SCAN": 1.53, "PBEsol": 1.52, "RPBE": 1.42}}, {"hop": 3, "from form": 3, "to form": 3, "moves": ["Al goes 2.4 Å, from Al's site to Ru's site", "Al goes 2.4 Å, from Ru's site to Al's site"], "saddle, eV": {"r²SCAN": 1.65, "PBEsol": 1.38, "RPBE": 1.36}}, {"hop": 4, "from form": 2, "to form": 3, "moves": ["Ru goes 2.61 Å, from Ru's site to Al's site"], "saddle, eV": {"r²SCAN": 1.88, "PBEsol": 1.83, "RPBE": 1.7}, "r²SCAN Vineyard prefactor from form 1, THz": 14.0}, {"hop": 5, "from form": 1, "to form": 4, "moves": ["Ru goes 2.54 Å, from Ru's site to Al's site", "Al goes 2.08 Å, from Al's site to off the sites"], "saddle, eV": {"r²SCAN": 2.62, "PBEsol": 2.46, "RPBE": 2.33}}, {"hop": 6, "from form": 1, "to form": 4, "moves": ["Ru goes 2.77 Å, from Ru's site to Al's site", "Al goes 2.16 Å, from Al's site to off the sites"], "saddle, eV": {"r²SCAN": 2.78, "PBEsol": 2.7, "RPBE": 2.54}, "r²SCAN Vineyard prefactor from form 1, THz": 58.0}], "directions": {"along [-110]": {"the hops in one period of r²SCAN's route, each in some orientation and sense": [4, 3, 4, 1, 1], "limiting hop": {"r²SCAN": 4, "PBEsol": 4, "RPBE": 4}, "migration barrier, eV": {"r²SCAN": 1.88, "PBEsol": 1.83, "RPBE": 1.7, "spread": "0.18 eV, or 10% of their mean size"}, "activation energy, with its formation, eV": {"r²SCAN": 2.37, "PBEsol": 2.26, "RPBE": 2.18, "spread": "0.19 eV, or 8% of their mean size"}, "rates": {"r²SCAN unstable mode, i THz": 2.4, "r²SCAN Vineyard prefactor from form 1, in the fixed cell, THz": 14.0, "log10 of the passages over one such saddle each way, per second, over the number of defects in the lowest form": {"100 °C": {"r²SCAN": -12.2, "PBEsol": -11.5, "RPBE": -9.8, "spread": 2.4}, "300 °C": {"r²SCAN": -3.4, "PBEsol": -2.9, "RPBE": -1.8, "spread": 1.6}, "400 °C": {"r²SCAN": -0.9, "PBEsol": -0.5, "RPBE": 0.4, "spread": 1.3}}}, "log10 of the defect's own diffusion coefficient at 300 °C, in cm²/s": {"r²SCAN": -18.4, "PBEsol": -17.9, "RPBE": -16.8}, "log10 of δD, in cm³/s": {"100 °C": {"r²SCAN": -41.9, "PBEsol": -40.3, "RPBE": -39.3, "spread": 2.6}, "300 °C": {"r²SCAN": -30.8, "PBEsol": -29.6, "RPBE": -29.0, "spread": 1.8}, "400 °C": {"r²SCAN": -27.7, "PBEsol": -26.7, "RPBE": -26.2, "spread": 1.5}}, "limiting saddle, in r²SCAN": {"moving atoms": [{"element": "Ru", "off the straight line": 0.11, "neighbours": {"Al": "1 at 2.45, 1 at 2.49, 1 at 2.63, 1 at 3.04", "Ru": "1 at 2.46"}, "Bader charge": -1.38, "moment": 1.03}], "structure": {"elements, in order": "Al30Ru20Al45Ru29", "positions": [[0.0, 0.0, 6.5], [13.0549, -2.7698, 6.5], [4.3516, 2.7698, 6.5], [2.1758, 0.0, 8.6758], [15.2308, -2.7698, 8.6758], [13.0549, -4.3732, 8.6758], [4.3516, 0.0, 6.5], [17.4066, -2.7698, 6.5], [8.7033, 2.7698, 6.5], [6.5275, 0.0, 8.6758], [8.7033, 4.3732, 8.6758], [6.5275, 2.7698, 8.6758], [8.7033, 0.0, 6.5], [10.8791, 4.3732, 6.5], [13.0549, 2.7698, 6.5], [10.8791, 0.0, 8.6758], [13.0549, 4.3732, 8.6758], [10.8791, 2.7698, 8.6758], [13.0549, 0.0, 6.5], [4.3516, -2.7698, 6.5], [17.4066, 2.7698, 6.5], [15.2308, 0.0, 8.6758], [6.5275, -2.7698, 8.6758], [15.2308, 2.7698, 8.6758], [17.4066, 0.0, 6.5], [8.7033, -2.7698, 6.5], [10.8791, -4.3732, 6.5], [19.5824, 0.0, 8.6758], [10.8791, -2.7698, 8.6758], [8.7033, -4.3732, 8.6758], [13.0549, -5.6313, 6.5], [15.2308, -1.5117, 6.5], [4.3516, 1.5117, 8.6758], [13.0549, -1.5117, 8.6758], [6.5275, 1.5117, 6.5], [8.7033, 5.6313, 6.5], [8.7033, 1.5117, 8.6758], [17.4066, -1.5117, 8.6758], [10.8791, 1.5117, 6.5], [13.0549, 5.6313, 6.5], [13.0549, 1.5117, 8.6758], [10.8791, 5.6313, 8.6758], [15.2308, 1.5117, 6.5], [6.5275, -1.5117, 6.5], [17.4066, 1.5117, 8.6758], [4.3516, -1.5117, 8.6758], [8.7033, -5.6313, 6.5], [10.8791, -1.5117, 6.5], [10.8791, -5.6313, 8.6758], [8.7033, -1.5117, 8.6758], [0.0029, -0.0011, 10.837], [13.0538, -2.7524, 10.8137], [4.3426, 2.7965, 10.8732], [2.1718, -0.0377, 12.9014], [15.2687, -2.8156, 13.2293], [13.0584, -4.324, 12.9373], [-0.071, 0.001, 15.1384], [13.1934, -2.7306, 15.308], [2.3898, 1.3846, 15.2445], [4.3447, 0.0001, 10.8275], [17.4061, -2.761, 10.8284], [8.692, 2.771, 10.8528], [6.5536, -0.0364, 13.0043], [8.7212, 4.4096, 13.03], [6.5898, 2.8332, 12.9889], [4.4801, -0.1895, 15.1481], [17.3584, -2.6223, 15.2676], [8.5888, 2.8536, 15.2309], [8.697, -0.0037, 10.8483], [10.8661, 4.3701, 10.8451], [13.0487, 2.7804, 10.8433], [10.9104, -0.0068, 13.0411], [13.0466, 4.3774, 13.0522], [10.8674, 2.7829, 13.0244], [8.8225, -0.0644, 15.0965], [10.866, 4.3304, 15.2491], [13.034, 2.8075, 15.2735], [13.0664, -0.0003, 10.8639], [4.3589, -2.7807, 10.8306], [17.4156, 2.778, 10.8256], [15.2298, 0.0215, 12.9881], [6.5377, -2.7804, 13.0023], [15.2278, 2.7998, 13.02], [13.0003, 0.0616, 15.1165], [4.317, -2.8386, 15.2609], [17.414, 2.8689, 15.2382], [17.3996, 0.0078, 10.8479], [8.7134, -2.7689, 10.8351], [10.8836, -4.3666, 10.844], [19.5734, 0.0246, 13.0292], [10.8913, -2.7734, 13.0357], [8.7262, -4.3506, 13.0041], [17.4831, 0.098, 15.0958], [8.7595, -2.8526, 15.238], [10.9592, -4.2742, 15.2789], [13.0553, -5.6343, 10.8295], [15.2341, -1.5476, 10.8819], [4.3179, 1.5162, 13.079], [13.0916, -1.5737, 13.038], [15.2432, -1.2842, 15.1732], [6.5057, 1.5133, 10.8692], [8.6989, 5.6375, 10.8451], [8.6719, 1.5166, 13.0462], [17.4043, -1.4947, 12.996], [5.5232, 2.2227, 15.1028], [8.7025, 5.6559, 15.1615], [10.8677, 1.5123, 10.8562], [13.055, 5.6091, 10.8337], [13.0516, 1.5456, 13.0112], [10.8783, 5.6403, 13.0071], [10.8195, 1.5446, 15.1536], [13.0506, 5.8133, 15.1288], [15.2297, 1.5208, 10.8415], [6.5309, -1.51, 10.8364], [17.4112, 1.5711, 12.9957], [4.3531, -1.5161, 12.9889], [15.2325, 1.5328, 15.1441], [6.5849, -1.5254, 15.1326], [8.715, -5.6307, 10.8469], [10.8906, -1.5072, 10.8521], [10.9315, -5.6084, 13.0349], [8.7289, -1.5249, 13.001], [8.7567, -5.5728, 15.1383], [10.9406, -1.5323, 15.1778]]}}}, "across [-110]": {"the hops in one period of r²SCAN's route, each in some orientation and sense": [6, 5, 2], "limiting hop": {"r²SCAN": 6, "PBEsol": 6, "RPBE": 6}, "migration barrier, eV": {"r²SCAN": 2.78, "PBEsol": 2.7, "RPBE": 2.54, "spread": "0.25 eV, or 9% of their mean size"}, "activation energy, with its formation, eV": {"r²SCAN": 3.27, "PBEsol": 3.13, "RPBE": 3.02, "spread": "0.25 eV, or 8% of their mean size"}, "rates": {"r²SCAN unstable mode, i THz": 2.6, "r²SCAN Vineyard prefactor from form 1, in the fixed cell, THz": 58.0, "log10 of the passages over one such saddle each way, per second, over the number of defects in the lowest form": {"100 °C": {"r²SCAN": -23.8, "PBEsol": -22.7, "RPBE": -20.5, "spread": 3.3}, "300 °C": {"r²SCAN": -10.7, "PBEsol": -10.0, "RPBE": -8.5, "spread": 2.2}, "400 °C": {"r²SCAN": -7.1, "PBEsol": -6.4, "RPBE": -5.2, "spread": 1.9}}}, "log10 of the defect's own diffusion coefficient at 300 °C, in cm²/s": {"r²SCAN": -24.7, "PBEsol": -24.0, "RPBE": -22.5}, "log10 of δD, in cm³/s": {"100 °C": {"r²SCAN": -52.5, "PBEsol": -50.4, "RPBE": -48.9, "spread": 3.6}, "300 °C": {"r²SCAN": -37.1, "PBEsol": -35.7, "RPBE": -34.7, "spread": 2.4}, "400 °C": {"r²SCAN": -32.9, "PBEsol": -31.6, "RPBE": -30.8, "spread": 2.1}}, "limiting saddle, in r²SCAN": {"moving atoms": [{"element": "Ru", "off the straight line": 0.21, "neighbours": {"Al": "1 at 2.27, 1 at 2.32, 1 at 2.40, 1 at 2.43, 1 at 2.76, 1 at 2.91", "Ru": "1 at 2.87"}, "Bader charge": -2.69}, {"element": "Al", "off the straight line": 0.68, "neighbours": {"Ru": "1 at 2.32, 1 at 2.41", "Al": "1 at 2.83, 1 at 3.06"}, "Bader charge": 1.11}], "structure": {"elements, in order": "Al30Ru20Al45Ru29", "positions": [[0.0, 0.0, 6.5], [13.0549, -2.7698, 6.5], [4.3516, 2.7698, 6.5], [2.1758, 0.0, 8.6758], [15.2308, -2.7698, 8.6758], [13.0549, -4.3732, 8.6758], [4.3516, 0.0, 6.5], [17.4066, -2.7698, 6.5], [8.7033, 2.7698, 6.5], [6.5275, 0.0, 8.6758], [8.7033, 4.3732, 8.6758], [6.5275, 2.7698, 8.6758], [8.7033, 0.0, 6.5], [10.8791, 4.3732, 6.5], [13.0549, 2.7698, 6.5], [10.8791, 0.0, 8.6758], [13.0549, 4.3732, 8.6758], [10.8791, 2.7698, 8.6758], [13.0549, 0.0, 6.5], [4.3516, -2.7698, 6.5], [17.4066, 2.7698, 6.5], [15.2308, 0.0, 8.6758], [6.5275, -2.7698, 8.6758], [15.2308, 2.7698, 8.6758], [17.4066, 0.0, 6.5], [8.7033, -2.7698, 6.5], [10.8791, -4.3732, 6.5], [19.5824, 0.0, 8.6758], [10.8791, -2.7698, 8.6758], [8.7033, -4.3732, 8.6758], [13.0549, -5.6313, 6.5], [15.2308, -1.5117, 6.5], [4.3516, 1.5117, 8.6758], [13.0549, -1.5117, 8.6758], [6.5275, 1.5117, 6.5], [8.7033, 5.6313, 6.5], [8.7033, 1.5117, 8.6758], [17.4066, -1.5117, 8.6758], [10.8791, 1.5117, 6.5], [13.0549, 5.6313, 6.5], [13.0549, 1.5117, 8.6758], [10.8791, 5.6313, 8.6758], [15.2308, 1.5117, 6.5], [6.5275, -1.5117, 6.5], [17.4066, 1.5117, 8.6758], [4.3516, -1.5117, 8.6758], [8.7033, -5.6313, 6.5], [10.8791, -1.5117, 6.5], [10.8791, -5.6313, 8.6758], [8.7033, -1.5117, 8.6758], [0.0103, 0.0041, 10.8574], [13.0658, -2.7858, 10.8795], [4.3485, 2.6777, 10.7844], [2.1935, -0.0335, 12.9956], [15.229, -2.7626, 12.6748], [13.1324, -4.3739, 13.2631], [-0.0697, -0.0595, 15.0778], [13.0508, -2.5729, 15.5417], [4.6847, 2.238, 16.5943], [4.3424, -0.0269, 10.8503], [17.3916, -2.7732, 10.8554], [8.6889, 2.7753, 10.8482], [6.5419, -0.0329, 13.0113], [8.6799, 4.362, 13.0466], [6.4817, 2.8106, 13.139], [4.3824, -0.1188, 15.0533], [17.4334, -2.7553, 15.4641], [8.6313, 2.7941, 15.2904], [8.7018, 0.0009, 10.8615], [10.8659, 4.369, 10.8375], [13.0447, 2.7737, 10.8223], [10.8593, 0.0107, 13.0306], [13.0394, 4.3451, 12.9846], [10.853, 2.7887, 13.019], [8.6895, -0.0091, 15.1136], [10.7981, 4.3143, 15.2647], [12.9958, 2.8568, 15.2449], [13.0449, 0.0074, 10.8557], [4.3537, -2.7854, 10.8185], [17.4155, 2.7773, 10.8366], [15.2365, 0.0566, 12.9787], [6.5466, -2.8019, 13.0291], [15.2319, 2.7957, 12.9809], [12.9205, 0.1339, 15.0949], [4.3777, -2.8807, 15.2267], [17.453, 2.8132, 15.2788], [17.4133, 0.0092, 10.8591], [8.7176, -2.7758, 10.8433], [10.8916, -4.3718, 10.8576], [19.5838, 0.0037, 13.026], [10.9344, -2.7614, 13.0346], [8.737, -4.3544, 13.0365], [17.4914, 0.0864, 15.1054], [8.6874, -2.8062, 15.279], [10.8271, -4.2567, 15.2203], [13.0565, -5.6139, 10.891], [15.2289, -1.4319, 10.7824], [4.3635, 1.4763, 13.0425], [13.1349, -1.5239, 13.1123], [15.1835, -3.4341, 14.8446], [6.52, 1.5128, 10.8652], [8.6824, 5.6305, 10.8609], [8.6666, 1.5505, 13.0202], [17.3409, -1.5455, 13.0833], [6.4548, 1.4025, 15.1909], [8.6479, 5.6528, 15.1597], [10.8658, 1.5122, 10.8466], [13.048, 5.625, 10.8312], [13.0372, 1.5394, 12.9931], [10.8662, 5.6127, 12.999], [10.8185, 1.5373, 15.1532], [13.0518, 5.566, 15.1092], [15.2301, 1.527, 10.8306], [6.538, -1.5211, 10.8411], [17.4185, 1.5338, 13.0039], [4.3543, -1.569, 12.9834], [15.2139, 1.5692, 15.1049], [6.54, -1.5247, 15.1545], [8.7184, -5.6305, 10.8542], [10.9029, -1.5145, 10.8668], [10.9484, -5.5965, 13.0725], [8.7208, -1.542, 13.0093], [8.7538, -5.6383, 15.153], [10.8963, -1.506, 15.1868]]}}}}, "for reference, copper's vacancy on (111), calculated alike": {"migration barrier, eV": {"r²SCAN": 0.74, "PBEsol": 0.75, "RPBE": 0.63}, "activation energy, with its formation, eV": {"r²SCAN": 1.61, "PBEsol": 1.68, "RPBE": 1.35}}, "doubts": ["Some of these results are doubtful; see the notes after them."], "notes_on_the_results": {"doubts": ["The search found other magnetic states, lower by up to 0.04 eV in r²SCAN. Their energies are used, but their structures weren't relaxed again. r²SCAN tends to overstate metals' magnetism.", "In r²SCAN the Al adatom on (110) forms for under 0.15 eV, so in equilibrium this face wouldn't stay as it was cut.", "Among the single defects, which set the chemical potentials: The search found other magnetic states, lower by up to 0.53 eV in r²SCAN, 0.19 eV in PBEsol and 0.26 eV in RPBE. Their energies are used, but their structures weren't relaxed again. r²SCAN tends to overstate metals' magnetism."]}, "run_times": ["r²SCAN relaxation of the crystal, and its stresses in each functional, in the DFT code (5 atoms): 140 s on 16 vCPUs (AMD EPYC).", "r²SCAN relaxation of the clean face in the DFT code (25 atoms): 18 s on 16 vCPUs (AMD EPYC).", "r²SCAN relaxation, 4 runs (124 to 125 atoms): 58 to 247 s each on 16 vCPUs (AMD EPYC, Intel Xeon).", "r²SCAN single point, with a search for lower electronic states, in the DFT code, 2 runs (124 to 125 atoms): 654 to 1,166 s each on 16 vCPUs (AMD EPYC, Intel Xeon).", "PBEsol single point, with a search for lower electronic states, in the DFT code, 3 runs (124 to 125 atoms): 201 to 1,169 s each on 16 vCPUs (AMD EPYC, Intel Xeon).", "RPBE single point, with a search for lower electronic states, in the DFT code, 4 runs (124 to 125 atoms): 259 to 437 s each on 16 vCPUs (AMD EPYC, Intel Xeon).", "r²SCAN vibrations in the DFT code (125 atoms): 3,813 s on 16 vCPUs (Intel Xeon).", "search for forms and paths on a learned potential (124 atoms): 796 s on 16 vCPUs (AMD EPYC).", "r²SCAN single points on proposed structures in the DFT code, 2 runs (124 atoms): 479 to 608 s each on 16 vCPUs (Intel Xeon).", "r²SCAN climbing-image elastic band in the DFT code, 5 runs (124 atoms): 318 to 1,974 s each on 16 vCPUs (AMD EPYC, Intel Xeon).", "r²SCAN relaxation (124 atoms): 11 s on one H100.", "r²SCAN climbing-image elastic band in the DFT code, 2 runs (124 atoms): 26 to 34 s each on one H100.", "r²SCAN single point, with a search for lower electronic states, in the DFT code, 9 runs (124 atoms): 29 to 45 s each on one H100.", "PBEsol single point, with a search for lower electronic states, in the DFT code, 8 runs (124 atoms): 16 to 23 s each on one H100.", "RPBE single point, with a search for lower electronic states, in the DFT code, 7 runs (124 atoms): 16 to 22 s each on one H100.", "r²SCAN vibrations, for some of the atoms, in the DFT code, 13 runs (124 atoms): 114 to 136 s each on one H100."]}